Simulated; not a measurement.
{"formula": "YS", "space_group": "Fm-3m", "property": "the elastic constants, and the bulk, shear and Young's moduli", "method": {"name": "small strains, starting from the crystal as relaxed in MS2", "program": "VASP 6.6.1", "run_in": "MS2", "as_run": ["VASP strained the relaxed crystal, in MS2."], "in_general": "The cell is strained slightly along each independent direction, its atoms are relaxed, and the elastic constants are read from the stresses, in the ground state's own method and magnetic order. The moduli are Hill's means for a dense polycrystal at 0 K. They say how a perfect crystal gives at first, and nothing of when it yields or breaks. Our DFT code, VASP or ABINIT gives the forces and stresses, and our own scripts fit the constants to them. Outside our DFT code they also relax the atoms, and they correct VASP's stress for its cutoff."}, "notes": ["VASP strained the relaxed crystal, in MS2."], "caution": "Some of these results are doubtful; see the notes after them.", "values": {"bulk_modulus_in_GPa": 101, "shear_modulus_in_GPa": 47, "Young's_modulus_in_GPa": 122}, "structure": {"cell": {"a": 5.512}, "sites": [["Y", "4a", 0, 0, 0], ["S", "4b", 0.5, 0.5, 0.5]], "relaxed_in": "MS2", "starting_structure": "a measured one from the Crystallography Open Database"}, "notes_on_the_results": {"notes": ["Elastic constants in GPa (atoms relaxed under strains of about 2%): C₁₁ = 250, C₁₂ = 26.3, C₄₄ = 24.1.", "A polycrystal, by Hill's mean: bulk modulus 101 GPa, shear modulus 47.1 GPa, Young's modulus 122 GPa, Poisson's ratio 0.30. The crystal is so anisotropic that the mean is only a rough guide, since Reuss's and Voigt's bounds put the shear modulus between 35.1 and 59.1 GPa."]}, "run_times": {"this_calculation": ["The learned potential PET-OMat, finite-difference Hessian to precondition DFT's relaxation, 2 runs (2 atoms): 1 s each on 4 vCPUs (AMD EPYC).", "VASP, MS2 relaxation in a fixed cell for the elastic constants, 2 runs (2 atoms, 21×21×21 k-mesh, 1 step): 3.4 min each on 16 vCPUs (AMD EPYC).", "Together these used 1.8 vCPU-hours."]}}